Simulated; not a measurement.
{"formula": "NaGaO2", "space_group": "Pna2_1", "property": "point defect", "of": {"defect": "interstitial Na"}, "method": {"name": "DD-RSH-CAM supercell at one k-point, with the atoms held where r²SCAN left them after a search in PBEsol, and corrected for its size", "program": "VASP 6.6.1, with our DFT code for the band gap and the permittivities, and pydefect 0.10.1 for the correction"}, "notes": ["Charges from +1 to −1 were calculated, in a supercell of 64 atoms whose images lie 10.5 Å apart. There, at one mean-value k-point, away from Γ, VASP relaxed six defect structures with PBEsol, and then, with r²SCAN, the best at each charge that the defect held. A relaxation stops, often at its first step in the second functional, once it is predicted to gain under 4 meV more in the first or 8 meV in the second, and that gain is counted. One that runs out of steps may have up to 50 meV left. The size correction (after Kumagai and Oba) uses a static permittivity of 5.3 to 6.8 by axis.", "Only its likeliest places were calculated, so a lower one may have been missed. Only the nearest neighbours are listed, so longer bonds may be left out.", "The remaining notes are on the crystal's structure and ground state.", "The gap in r²SCAN is typically 20 to 30% too narrow, by our tests."], "caution": "Some of these results are doubtful; see the notes after them.", "structure": {"cell": {"a": 5.516, "b": 7.189, "c": 5.284}, "sites": [["Na", "4a", 0.0673, 0.1225, 0], ["Ga", "4a", 0.0639, 0.6262, 0.0159], ["O", "4a", 0.0398, 0.5888, 0.3617], ["O", "4a", 0.1124, 0.1632, 0.4353]], "relaxed_in": "r²SCAN", "starting_structure": "a measured one from the Crystallography Open Database"}, "values": {"host_band_gap_eV": 6.95, "stable_charges": [1, 0], "transition_levels": [{"charges": "+1/0", "above_valence_band_eV": 6.82, "below_conduction_band_eV": 0.13, "kind": "shallow donor"}]}, "ground_state": {"method": "r²SCAN", "program": "our DFT code", "energy_above_hull_meV_per_atom": 0, "magnetic_order": "none"}, "notes_on_the_results": {"notes": ["VASP then ran DD-RSH-CAM on two of the defect's structures and on the perfect cell, with the atoms held. Those are the states that were stable in r²SCAN or might become so, and the hybrid hasn't tested any other charge. The valence-band top is the perfect cell's highest level, moved by r²SCAN's step from its k-point to the true top, and the gap of 7.0 eV is DD-RSH-CAM's by our DFT code. DD-RSH-CAM's share of exact exchange falls from 100% at short range to 34% at long range, which is the inverse of the crystal's electronic permittivity, and is half way between at 0.4 Å.", "As the Fermi level rises through the gap, the defect's charge goes from +1 to 0. (+1/0) is shallow: no deeper state of its electron was found, and a hydrogen-like model with a calculated band mass of 0.37 free-electron masses binds it by roughly 0.13 eV. No negative state was found to be stable in the gap.", "Counting from the valence-band top, the study from r²SCAN's energies, in HSE06's gap of 4.7 eV, has (+1/0) shallow, about 0.13 eV from the conduction-band bottom by a hydrogen-like model.", "At a charge of +1, it has 6 O at 2.22 to 2.46 Å, 2 Na at 2.28 to 2.49 Å and 1 Ga at 2.56 Å.", "In DD-RSH-CAM some of the charge is in a band at a charge of 0, so that state is left out.", "These further numbers aren't settled. A state at a charge of 0 isn't counted, since some of the charge is in a band. If it is counted, then by DD-RSH-CAM's own states, at +1 and 0, (+1/0) lies 0.24 eV below the conduction-band bottom. The energy of so spread an electron depends on the cell. At its one k-point, the perfect crystal's lowest empty level lies 0.67 eV above the conduction-band bottom, and the electron gains up to 0.65 eV by exchange with itself.", "A shallow level's depth isn't the hybrid's own, since the model takes its mass and permittivity from the study in r²SCAN. In our tests on nine oxides of Zn, Cd or main-group metals, DD-RSH-CAM's gap was always wider than the measured one, by 0.7 eV on average. So this gap may be too wide, and levels may lie nearer one edge or both than is given."], "on_the_method": {"known_error": "This sort of defect wasn't checked systematically, but donors' levels deeper than 0.1 eV were 0.4 eV from measured ones on average, and anion vacancies' 0.2 eV."}}, "run_times": {"this_property": ["Our DFT code, r²SCAN DFPT permittivity and Born charges with their ground state (16 atoms, 48 k-points, further k-points of its own for the field's response): 19 s on 16 vCPUs (Intel Xeon).", "Our DFT code, RPA@r²SCAN dielectric matrix at one q-point with its ground state (16 atoms, 2 k-points, 874 empty bands, 150 eV screening cutoff): 11 s on 16 vCPUs (AMD EPYC).", "Our DFT code, DD-RSH-CAM single point (16 atoms, 36 k-points): 54 s on 16 vCPUs (AMD EPYC).", "Our DFT code, DD-RSH-CAM's screened stand-in single point with band energies (16 atoms, 36 k-points, bands at 1 k-point): 53 s on 16 vCPUs (AMD EPYC).", "Our DFT code, r²SCAN single point (16 atoms, 48 k-points): 7 s on 4 vCPUs (AMD EPYC).", "Our DFT code, HSE06 single point with band energies (16 atoms, 36 k-points, bands at 1 k-point): 28 s on 16 vCPUs (Intel Xeon).", "Our DFT code, r²SCAN single point with band energies (16 atoms, 96 k-points, bands at 4 k-points): 17 s on 4 vCPUs (Intel Xeon 6975P-C).", "Our DFT code, r²SCAN DFPT Γ-point phonons, permittivity and Born charges with their ground state (16 atoms, 48 k-points, further k-points of its own for the field's response): 1.7 min on 4 vCPUs (Intel Xeon 6975P-C).", "pydefect, finite-size charge corrections, 7 runs: 2 s each on 4 vCPUs, summing to 14 s.", "Its runs, timed or not, include those on the perfect crystal, and the semilocal search for the defect's structures."]}}